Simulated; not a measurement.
{"formula": "SnS", "space_group": "Pnma", "property": "point defect", "of": {"defect": "interstitial H"}, "method": {"name": "r²SCAN+rVV10 supercell at one k-point, searched from several starting structures in PBEsol, corrected for its size, and set against HSE06's band edges", "program": "VASP 6.6.1, with our DFT code for the band edges and the permittivity, and pydefect 0.10.1 for the correction", "known_error": "Hydrogen's levels were 0.07 eV from measured ones on average in eight semiconductors; formation energies were 0.5 eV off for Schottky and Frenkel pairs, nearly all in halides, and a like calculation of neutral oxygen vacancies was 0.8 eV off."}, "notes": ["Charges from +1 to −1 were calculated, in a supercell of 48 atoms whose images lie 9.7 Å apart. There, at one mean-value k-point, away from Γ, VASP relaxed twelve defect structures with PBEsol, and then, with r²SCAN+rVV10, the best at each charge that the defect held. A relaxation stops, often at its first step in the second functional, once it is predicted to gain under 4 meV more in the first or 8 meV in the second, and that gain is counted. One that runs out of steps may have up to 50 meV left. The size correction (after Kumagai and Oba) uses a static permittivity of 23 to 33 by axis.", "H₂ is taken as no richer than at 1000 K and 1 bar, and all else is at 0 K. Steam and hydrogen's other gaseous compounds are counted only as solids at 0 K, so in a crystal that hydrogen reduces easily the true formation energy is higher.", "Only the nearest neighbours are listed, so longer bonds may be left out."], "caution": "The crystal's structure or ground state is in some doubt; see the notes after the results.", "structure": {"cell": {"a": 11.176, "b": 3.956, "c": 4.444}, "sites": [["Sn", "4c", 0.1186, 0.25, 0.1289], ["S", "4c", 0.3501, 0.25, 0.0154]], "relaxed_in": "r²SCAN+rVV10", "starting_structure": "a measured one from the Crystallography Open Database"}, "values": {"host_band_gap_eV": 1.18, "stable_charges": [1, -1], "transition_levels": [{"charges": "+1/-1", "above_valence_band_eV": 0.91, "below_conduction_band_eV": 0.26}], "formation_energy_with_fermi_level_at_valence_band_top_eV": {"+1": 0.91, "-1": 2.74}, "formation_energy_with_fermi_level_in_mid_gap_eV": 1.5, "growth_for_these_energies": {"favours_the_defect": "most", "chemical_potentials_from_elements_at_0_K_eV": {"H": -0.71}, "in_equilibrium_with": ["H₂ gas at 1000 K and 1 bar"]}}, "ground_state": {"method": "r²SCAN+rVV10", "program": "our DFT code", "energy_above_hull_meV_per_atom": 0, "magnetic_order": "none"}, "notes_on_the_results": {"notes": ["Aligned by the mean electrostatic potential, HSE06's valence-band top lies 0.15 eV below r²SCAN+rVV10's, and its conduction-band bottom 0.05 eV above r²SCAN+rVV10's, whose gap is 0.98 eV with the supercell's settings. These values leave out spin–orbit coupling, which narrows the ground state's gap by 0.02 eV. Unless it is said below, a deep level stays put while those edges move, so its depth changes by that edge's shift.", "The level (+1/−1) takes more than one electron at once (negative U), and there the charge 0 lies 0.26 eV higher by a hydrogen-like estimate.", "At a charge of +1, it has 1 S at 1.35 Å. At a charge of −1, it has 3 Sn at 1.96 to 2.23 Å.", "The remaining notes are on the crystal's structure and ground state.", "At its size, the gap in r²SCAN+rVV10 is typically 20 to 40% too narrow, by our tests, and can be under half the real one."]}, "run_times": {"this_property": ["Our DFT code, r²SCAN single point, 2 runs (8 atoms): 4 s (50 k-points) and 9 s (210 k-points) on 4 vCPUs (Intel Xeon 6975P-C).", "Our DFT code, r²SCAN single point with band energies, 5 runs (8 atoms): from 5 s (50 k-points, bands at 6 k-points) to 11 s (50 k-points, bands at 35 k-points) on 4 vCPUs, summing to 38 s.", "Our DFT code, HSE06 single point with band energies (8 atoms, 72 k-points, bands at 8 k-points): 2.0 min on 16 vCPUs (AMD EPYC).", "Our DFT code, r²SCAN DFPT Γ-point phonons, permittivity and Born charges with their ground state (8 atoms, 120 k-points, 360-point k-mesh for the density and further k-points of its own for the field's response): 6.5 min on 4 vCPUs (Intel Xeon Platinum 8488C).", "pydefect, finite-size charge corrections, 12 runs: 2 to 3 s each on 4 vCPUs, summing to 29 s.", "Its runs, timed or not, include those on the perfect crystal, and any on an element, but not those behind its hull of competing phases."]}}